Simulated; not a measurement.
{"formula": "SiC", "crystal": "4H-SiC", "space_group": "P6_3mc", "property": "how much a point defect lowers the lattice thermal conductivity", "of": {"defect": "H on C's site", "site": "2a (0, 0, 0.1874)", "charge": 1, "unpaired_electrons": 0, "guest's_distance_from_that_site_in_r²SCAN_Å": 0.99, "masses_amu": {"H": 1.0, "C": 12.0}, "1e20_per_cm3_as_percent_of_the_atoms": 0.1}, "series": ["Defects on C's site in 4H-SiC, at a charge of +1, as scatterers of heat", "H on C's site in 4H-SiC, at each charge, as a scatterer of heat", "H on C's site in different crystals, at a charge of +1, as a scatterer of heat"], "method": {"programs": "VASP 6.6.1 for the forces, phono3py 4.13 for three-phonon scattering and the Boltzmann equation, FourPhonon 1.3 for four-phonon scattering, and our own scripts for the sum over the three lowest branches, isotope scattering (by Tamura's formula), relaxations, force constants and T-matrix", "steps": ["The defect's spin and starting structure were taken from a separate search of ours in VASP, among several structures. By that search's energies in r²SCAN, set against HSE06's band edges, this is its stable charge for Fermi levels from 0.9 to 2.02 eV above the valence-band top, in a gap of 3.14 eV.", "It was relaxed in r²SCAN in supercells of 72 and 256 sites, and from r²SCAN's structure in HSE06 and in PBEsol in 72, each at that method's own lattice constants, in a uniform background charge. Since one k-point can distort a defect in the small supercell, r²SCAN relaxed it there with 3 symmetric ones, and the force that one alone then leaves was taken out of the other two methods' relaxations. Its distances and stretching constants are given for the large supercell in r²SCAN, and for the small one in the other two.", "In each of those, force constants were calculated for the guest and its first neighbours, and for any far-moved or spin-bearing atoms and their neighbours, by moves of ±0.02 Å, with symmetry used for equivalent atoms. In r²SCAN's small supercell that was done for the nearest 20 atoms, out to about the second neighbours, and every method takes the outer ones' part from there. HSE06 and PBEsol take the change from the small supercell to the large one from r²SCAN. Further out, to about 8 Å, the change in the force constants comes from the defect's strain and the pure crystal's third-order constants.", "Each phonon's rate of scattering is the T-matrix's, which holds to all orders for one defect in an endless crystal (after Mingo and others, 2010). It's averaged over the defect's orientations, multiplied by the concentration, and added to the phonon's other rates. A rate that is given for a frequency is a weighted mean over the phonons within about 12% of it, each scaled to it as the fourth power (or within about 20% and as the square, for the pure crystal's). So near a sharp resonance it can be far from the rate at that very frequency. Mass and bonds interfere, so their separate parts don't add up to the whole. A resonance here is a frequency at which one scattering channel's phase shift rises through an odd multiple of π/2, where that channel scatters as strongly as it can. It may be sharp or very broad, and is counted only if the shift goes on by at least 0.1π before it falls back. The shifts are found with the crystal's spectrum smoothed over about 0.2% of its highest frequency, so a resonance that needs a sharper feature of that spectrum, such as a flat band's edge, isn't counted. In 200 tests on coarser grids of frequencies and wavevectors, 96% gave the same result within 3%. In the others the lowest resonance moved by up to 60%, or was found on only one grid.", "The pure crystal was relaxed in each method, at 0 K and with no thermal expansion. HSE06's was relaxed in r²SCAN with the hybrid's change in the forces and stress added, as found in a supercell of 72 atoms.", "Its harmonic force constants come from moving each atom by ±0.02 Å, in r²SCAN in a supercell of 256 atoms. HSE06's and PBEsol's are those, plus the method's own difference from r²SCAN in 72 atoms. Each supercell has one k-point, away from Γ, and a cutoff of 420 eV. The dipoles' long-range part has VASP's Born charges in PBEsol, and the electronic permittivity in r²SCAN from our DFT code. It's multiplied by 1.02 in HSE06 and 0.92 in PBEsol, as fitted to their distant force constants.", "Its third- and fourth-order constants were fitted to the forces in small, randomly shaken supercells, in r²SCAN and in PBEsol. HSE06 has no fit of its own. It takes r²SCAN's, with the third order multiplied by 1.03, the ratio of the two methods' cubic forces in one shaken supercell.", "The conductivity is the lattice's alone, with three-phonon, four-phonon and natural isotope scattering, and is a mean over directions unless one is named. Relaxation times were summed over a mesh of 3,703 wavevectors, except in the three lowest branches, which our own script summed over 6,000 distinct ones that crowd towards Γ. There the three- and four-phonon rates are interpolated, with the three-phonon ones near Γ calculated on meshes two and four times as fine. For longer waves than were calculated, both are taken to fall as the square of the frequency. What the full solution of the Boltzmann equation adds to the relaxation times' result was taken from a mesh of 1,125 wavevectors, and the tunnelling between branches was added."], "known_error": "This method missed our pass mark against measurements at 300 K. For 11 impurities that give few free carriers, r²SCAN's added thermal resistivity is typically off by a factor of 1.6, either way, where the mark was 1.5. The worst three are off by 2.5 to 3, and the conductivity itself typically by 22%. Of 21 pairs of their samples that differ clearly, 15 are in the right order. A twelfth impurity gave no result. It's much worse for dopants that give free carriers. For five in Si, 3C-SiC and GaN, the measured added resistivity is typically four times r²SCAN's, and can be far more, probably because the carriers' own scattering is left out. So these values aren't those of a crystal with that many free carriers. The change in the force constants is cut off beyond the nearest atoms, in every method alike. Against r²SCAN's own forces for a frozen sound wave, on ten dopants, that put the bonds' part of the scattering off by about 10% in the middle of the acoustic band, and by a typical factor of 1.5 (2.7 at worst) at the lowest frequencies tested, either way. Against published calculations of 12 defects, r²SCAN's added resistivity is within 40% for nine. For three shallow dopants it's about two to four times smaller than theirs, which we haven't explained."}, "results": {"r²SCAN": {"mean_conductivity_at_300_K_without_free_carriers_W_per_m_K": {"pure": 412, "1e17 per cm³": 408, "1e18 per cm³": 381, "1e19 per cm³": 275, "1e20 per cm³": 111, "1e21 per cm³": 29.4}, "defects_per_cm3_that_lower_it_by": {"a tenth": 1.5e+18, "half": 2.5e+19}, "with_1e20_defects_per_cm3": {"fall_at_300_K_percent": 73, "added_thermal_resistivity_at_300_K_m_K_per_kW": 6.6, "conductivity_at_300_K_with_part_of_the_scattering_W_per_m_K": {"the change of mass alone": 394, "the change of the bonds alone": 106}, "other_conductivities_W_per_m_K": {"across c, at 300 K": {"pure": 438, "with_defects": 116}, "along c, at 300 K": {"pure": 360, "with_defects": 99.8}, "at 200 K": {"pure": 898, "with_defects": 150}, "at 400 K": {"pure": 260, "with_defects": 91.3}, "at 600 K": {"pure": 150, "with_defects": 69.7}, "with boundaries that limit free paths to 20 nm, at 300 K": {"pure": 32.1, "with_defects": 23.4}, "with boundaries that limit free paths to 100 nm, at 300 K": {"pure": 93.8, "with_defects": 45.0}, "with boundaries that limit free paths to 1000 nm, at 300 K": {"pure": 233, "with_defects": 65.9}}, "below_which_half_of_the_heat_is_carried_by_relaxation_times_at_300_K": {"free_path_nm": {"pure": 700}}, "mean_scattering_rates_of_phonons_at_300_K_per_ns": {"2 THz": {"by_the_defects": 5.8, "by_their_mass_alone": 0.01, "by_their_bonds_alone": 7.3, "in_the_pure_crystal": 1.9}, "3 THz": {"by_the_defects": 96, "by_their_mass_alone": 0.051, "by_their_bonds_alone": 260, "in_the_pure_crystal": 6.6}, "4 THz": {"by_the_defects": 320, "by_their_mass_alone": 0.16, "by_their_bonds_alone": 150, "in_the_pure_crystal": 6.6}, "6 THz": {"by_the_defects": 100, "by_their_mass_alone": 0.79, "by_their_bonds_alone": 210, "in_the_pure_crystal": 22}, "8 THz": {"by_the_defects": 160, "by_their_mass_alone": 2.6, "by_their_bonds_alone": 160, "in_the_pure_crystal": 30}, "12 THz": {"by_the_defects": 120, "by_their_mass_alone": 5.8, "by_their_bonds_alone": 110, "in_the_pure_crystal": 100}}}, "lowest_resonance": {"frequency_THz": 3.8}, "the_guest's_neighbours": [{"to": "1 Si", "distance_Å": 1.54, "stretching_constant_eV_per_Å2": 7.2}, {"to": "1 Si", "distance_Å": 1.78, "stretching_constant_eV_per_Å2": -1.1}, {"to": "2 C", "distance_Å": 2.47, "stretching_constant_eV_per_Å2": 2.5}, {"to": "2 Si", "distance_Å": 2.63, "stretching_constant_eV_per_Å2": 0.8}], "C's_neighbours_in_the_pure_crystal": [{"to": "4 Si", "distance_Å": 1.89, "stretching_constant_eV_per_Å2": 10.1}], "principal_stiffnesses_against_moving_that_atom_alone_eV_per_Å2": {"H": [2.4, 3.1, 11.3], "C in the pure crystal": [25.3, 25.3, 25.5]}}, "HSE06": {"mean_conductivity_at_300_K_without_free_carriers_W_per_m_K": {"pure": 454, "1e17 per cm³": 449, "1e18 per cm³": 415, "1e19 per cm³": 288, "1e20 per cm³": 110, "1e21 per cm³": 28.6}, "defects_per_cm3_that_lower_it_by": {"a tenth": 1.2e+18, "half": 2.1e+19}, "with_1e20_defects_per_cm3": {"fall_at_300_K_percent": 76, "added_thermal_resistivity_at_300_K_m_K_per_kW": 6.9, "conductivity_at_300_K_with_part_of_the_scattering_W_per_m_K": {"the change of mass alone": 431, "the change of the bonds alone": 106}, "other_conductivities_W_per_m_K": {"across c, at 300 K": {"pure": 482, "with_defects": 116}, "along c, at 300 K": {"pure": 396, "with_defects": 97.9}, "at 200 K": {"pure": 973, "with_defects": 146}, "at 400 K": {"pure": 287, "with_defects": 92.3}, "at 600 K": {"pure": 165, "with_defects": 71.6}, "with boundaries that limit free paths to 20 nm, at 300 K": {"pure": 33.0, "with_defects": 23.9}, "with boundaries that limit free paths to 100 nm, at 300 K": {"pure": 98.2, "with_defects": 45.8}, "with boundaries that limit free paths to 1000 nm, at 300 K": {"pure": 251, "with_defects": 66.3}}, "below_which_half_of_the_heat_is_carried_by_relaxation_times_at_300_K": {"free_path_nm": {"pure": 820}}, "mean_scattering_rates_of_phonons_at_300_K_per_ns": {"2 THz": {"by_the_defects": 7.4, "by_their_mass_alone": 0.01, "by_their_bonds_alone": 9.9, "in_the_pure_crystal": 1.8}, "3 THz": {"by_the_defects": 130, "by_their_mass_alone": 0.052, "by_their_bonds_alone": 380, "in_the_pure_crystal": 6.0}, "4 THz": {"by_the_defects": 310, "by_their_mass_alone": 0.16, "by_their_bonds_alone": 130, "in_the_pure_crystal": 5.9}, "6 THz": {"by_the_defects": 110, "by_their_mass_alone": 0.8, "by_their_bonds_alone": 230, "in_the_pure_crystal": 20}, "8 THz": {"by_the_defects": 160, "by_their_mass_alone": 2.7, "by_their_bonds_alone": 160, "in_the_pure_crystal": 30}, "12 THz": {"by_the_defects": 120, "by_their_mass_alone": 6.2, "by_their_bonds_alone": 110, "in_the_pure_crystal": 91}}}, "lowest_resonance": {"frequency_THz": 3.7}, "the_guest's_neighbours": [{"to": "1 Si", "stretching_constant_eV_per_Å2": 5.0}, {"to": "1 Si", "stretching_constant_eV_per_Å2": -0.5}, {"to": "2 C", "distance_Å": 2.47, "stretching_constant_eV_per_Å2": 2.7}, {"to": "2 Si", "distance_Å": 2.64, "stretching_constant_eV_per_Å2": 0.8}], "C's_neighbours_in_the_pure_crystal": [{"to": "4 Si", "distance_Å": 1.88, "stretching_constant_eV_per_Å2": 10.6}], "principal_stiffnesses_against_moving_that_atom_alone_eV_per_Å2": {"H": [2.3, 2.9, 11.2], "C in the pure crystal": [26.1, 26.1, 26.2]}}, "PBEsol": {"mean_conductivity_at_300_K_without_free_carriers_W_per_m_K": {"pure": 415, "1e17 per cm³": 410, "1e18 per cm³": 381, "1e19 per cm³": 272, "1e20 per cm³": 110, "1e21 per cm³": 30.1}, "defects_per_cm3_that_lower_it_by": {"a tenth": 1.3e+18, "half": 2.4e+19}, "with_1e20_defects_per_cm3": {"fall_at_300_K_percent": 73, "added_thermal_resistivity_at_300_K_m_K_per_kW": 6.7, "conductivity_at_300_K_with_part_of_the_scattering_W_per_m_K": {"the change of mass alone": 394, "the change of the bonds alone": 105}, "other_conductivities_W_per_m_K": {"across c, at 300 K": {"pure": 440, "with_defects": 115}, "along c, at 300 K": {"pure": 363, "with_defects": 100}, "at 200 K": {"pure": 888, "with_defects": 150}, "at 400 K": {"pure": 262, "with_defects": 90.5}, "at 600 K": {"pure": 151, "with_defects": 68.6}, "with boundaries that limit free paths to 20 nm, at 300 K": {"pure": 31.6, "with_defects": 23.0}, "with boundaries that limit free paths to 100 nm, at 300 K": {"pure": 92.0, "with_defects": 43.9}, "with boundaries that limit free paths to 1000 nm, at 300 K": {"pure": 230, "with_defects": 64.8}}, "below_which_half_of_the_heat_is_carried_by_relaxation_times_at_300_K": {"frequency_THz": {"pure": 4.9}, "free_path_nm": {"pure": 850}}, "mean_scattering_rates_of_phonons_at_300_K_per_ns": {"2 THz": {"by_the_defects": 5.9, "by_their_mass_alone": 0.012, "by_their_bonds_alone": 7.5, "in_the_pure_crystal": 2.2}, "3 THz": {"by_the_defects": 100, "by_their_mass_alone": 0.059, "by_their_bonds_alone": 270, "in_the_pure_crystal": 6.0}, "4 THz": {"by_the_defects": 270, "by_their_mass_alone": 0.18, "by_their_bonds_alone": 120, "in_the_pure_crystal": 5.8}, "6 THz": {"by_the_defects": 110, "by_their_mass_alone": 0.92, "by_their_bonds_alone": 210, "in_the_pure_crystal": 23}, "8 THz": {"by_the_defects": 150, "by_their_mass_alone": 3.4, "by_their_bonds_alone": 140, "in_the_pure_crystal": 35}, "12 THz": {"by_the_defects": 120, "by_their_mass_alone": 5.7, "by_their_bonds_alone": 110, "in_the_pure_crystal": 100}}}, "lowest_resonance": {"frequency_THz": 3.7}, "the_guest's_neighbours": [{"to": "1 Si"}, {"to": "1 Si", "stretching_constant_eV_per_Å2": 0.5}, {"to": "2 C", "distance_Å": 2.49, "stretching_constant_eV_per_Å2": 2.3}, {"to": "2 Si", "distance_Å": 2.64, "stretching_constant_eV_per_Å2": 0.7}], "C's_neighbours_in_the_pure_crystal": [{"to": "4 Si", "distance_Å": 1.89, "stretching_constant_eV_per_Å2": 10.2}], "principal_stiffnesses_against_moving_that_atom_alone_eV_per_Å2": {"H": [2.0, 2.5, 11.2], "C in the pure crystal": [24.3, 24.3, 24.3]}}}, "structure": {"host": {"cell_in_Å": {"r²SCAN": {"a": 3.076, "c": 10.071}, "HSE06": {"a": 3.069, "c": 10.048}, "PBEsol": {"a": 3.079, "c": 10.08}}, "sites_in_r²SCAN": [["Si", "2a", 0.0, 0.0, 0.0], ["Si", "2b", 0.3333, 0.6667, 0.25], ["C", "2a", 0.0, 0.0, 0.1874], ["C", "2b", 0.3333, 0.6667, 0.4381]], "starting_structure": "a calculated one from the Alexandria database"}, "the_guest's_place_in_r²SCAN_as_fractions_of_the_cell": [0.739, 0.868, 0.117], "nearby_atoms_in_r²SCAN_in_Å_from_the_guest_with_x_along_a_and_y_in_the_plane_of_a_and_b": [["H", 0.0, 0.0, 0.0], ["Si", 0.49, 0.29, -1.43], ["Si", -1.02, -0.58, 1.34], ["C", 0.58, -1.49, -1.89], ["C", -1.0, 1.26, -1.89], ["C", -0.93, -2.31, 0.69], ["C", -2.47, 0.36, 0.69], ["Si", 2.16, -0.43, 1.44], ["Si", 0.7, 2.1, 1.44], ["Si", -0.96, -2.33, -1.22], ["Si", -2.5, 0.35, -1.22], ["C", 2.08, 1.21, -1.77], ["C", 2.1, -2.23, 0.71], ["C", -0.88, 2.95, 0.71], ["Si", 2.13, -2.3, -1.19], ["Si", -0.93, 3.0, -1.19]]}, "notes": {"on all the methods": ["These values are for this defect alone, spread at random, with no clusters or precipitates. The higher concentrations may be far more than the crystal can dissolve.", "A charged defect comes with free carriers or with other defects that balance its charge, and their own scattering is left out, as is any heat that carriers conduct. For a shallow dopant, the free carriers can scatter more than the dopant does.", "The charge's pull on the ions is included only within the supercell. In 16 tests in r²SCAN, carrying it on to 11 Å by Coulomb's law typically raised the added resistivity by about 10% (from −4 to +21%), so it's probably a little low here, unless other charges screen that pull. The rates at the lowest frequencies typically rose by half, and at most nearly threefold, while some others fell. In 56 more tests it moved the lowest resonance by over 10% in about a tenth, and at most by a factor of two.", "In r²SCAN the guest has moved 1.0 Å off the site of the C that it replaces, so it isn't a plain substitution.", "Spin–orbit coupling is left out.", "In r²SCAN, the added resistivity at 1e20 per cm³ changes by 4.8% without the finest mesh of wavevectors, by relaxation times, and by 0.31% if the second neighbours' own force constants come from the strain alone.", "In the small supercell, one k-point leaves a force of up to 0.25 eV/Å in r²SCAN on the structure that was relaxed with several. So the defect feels its periodic images strongly there, and the other methods' differences from r²SCAN are less sure.", "The pure crystal's own force constants and scattering rates were calculated once beforehand, in 392 core-hours, which the runs below leave out.", "VASP prints its BRMIX warning once in a charged cell's first, rough run, since that starts from neutral atoms' density. That one is harmless."], "on HSE06": ["The guest is held so loosely that it would move by 0.15 Å (root mean square) along its softest direction at 300 K, against 0.04 Å in the pure crystal. Harmonic force constants describe that poorly, so these values are rough."], "on PBEsol": ["The guest is held so loosely that it would move by 0.15 Å (root mean square) along its softest direction at 300 K, against 0.05 Å in the pure crystal. Harmonic force constants describe that poorly, so these values are rough."]}, "run_times": ["r²SCAN relaxation in VASP, 3 runs (72 to 256 atoms): 357 to 1,936 s each on 32 vCPUs (AMD EPYC, Intel Xeon).", "r²SCAN relaxation in VASP (72 atoms): 55 s on 16 vCPUs (AMD EPYC).", "r²SCAN force constants in VASP, 2 runs (72 atoms): 608 to 1,852 s each on 16 vCPUs (AMD EPYC, Intel Xeon).", "the change in the force constants, and the supercell's stability, 4 runs: 2 to 3 s each on 4 vCPUs (AMD EPYC).", "r²SCAN force constants in VASP, 4 runs (256 atoms): 1,066 to 2,047 s each on 32 vCPUs (AMD EPYC, Intel Xeon).", "the T-matrix, and the Boltzmann equation in phono3py, 3 runs: 311 to 361 s each on 16 vCPUs (AMD EPYC).", "the scattering's phase shifts, for any resonances, 3 runs: 77 to 81 s each on 16 vCPUs (Intel Xeon).", "HSE06 relaxation in VASP (72 atoms): 213 s on 16 vCPUs (Intel Xeon).", "HSE06 force constants in VASP (72 atoms): 1,284 s on 16 vCPUs (Intel Xeon).", "PBEsol relaxation in VASP (72 atoms): 116 s on 16 vCPUs (AMD EPYC).", "PBEsol force constants in VASP (72 atoms): 344 s on 16 vCPUs (AMD EPYC)."]}